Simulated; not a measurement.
{"formula": "Mn2FeGa", "space_group": "Fm-3m", "property": "magnetocrystalline anisotropy and orbital moments", "method": {"name": "r²SCAN with spin–orbit coupling, in the projected form, by second variation, summed by tetrahedra, without the spins' canting", "program": "dft", "known_error": "On 20 ferromagnetic metals in our tests, given their measured structures and orders, it had the measured easy direction for 16 and the anisotropy constant within a factor of two for 10, but another order can reverse its sign. r²SCAN has no unique form for spins that can tilt. On 60 random magnets with small cells, in the DFT code but with smearing, older PAW data and coarser k-meshes, the spin–orbit part in its multicollinear form, which we trust less, differed from the projected form's by a median of 21%, and had the other sign for 6."}, "notes": ["The anisotropy is for 0 K, and includes the dipolar energy. We haven't tested the orbital moments against measurements.", "The remaining notes are on the crystal's structure and ground state.", "r²SCAN puts the magnetic metals Cr, Fe and Co too low in energy beside many of their compounds, so one that has been made can seem unstable, most of all where that element is among its competing phases.", "A non-collinear magnetic order, of which none was calculated, may be lower.", "r²SCAN can give a metal moments that are too large, or that the real one lacks, and can choose the wrong order.", "r²SCAN's large moments on Mn made several metals' volumes over 5% too large in our tests."], "caution": "The crystal's structure or ground state is in some doubt; see the notes after the results.", "structure": {"cell": {"a": 5.959}, "sites": [["Mn", "8c", 0.25, 0.25, 0.25], ["Fe", "4a", 0, 0, 0], ["Ga", "4b", 0.5, 0.5, 0.5]], "relaxed_in": "r²SCAN", "starting_structure": "a calculated one from the Alexandria database"}, "values": {"anisotropy_constant_MJ_per_m3": -1.66, "anisotropy_energy_meV_per_magnetic_atom": -0.18, "easy_plane_at_right_angles_to": "c", "direction_is_clear_of_the_k_point_error": true, "orbital_moments_μB": {"spins along c": {"Mn": 0.015, "Fe": 0.039}, "spins along a": {"Mn": 0.009, "Fe": 0.043}}}, "ground_state": {"method": "r²SCAN", "program": "dft", "energy_above_hull_meV_per_atom": 63, "magnetic_order": "antiferromagnetic", "kind_of_order_is_decided_in_this_method": false}, "notes_on_the_results": {"notes": ["In the calculated order, spins are opposed in half of the Fe–Mn pairs at 2.58 Å and in 1/3 of the Mn–Mn pairs at 2.98 Å. The real crystal's pattern can be another.", "Spin–orbit coupling is added to the collinear state by second variation. In r²SCAN the spin moments within atomic spheres are Mn ±3.39, Fe ±2.53 μB. The magnetic atoms are taken to be those of Mn and Fe.", "The spins lie in the plane at right angles to c. Along c they cost 0.183 meV per magnetic atom more, so K = −1.66 MJ/m³, to within about 0.01 from the k-points and how they are summed. The order has less symmetry than the crystal, and this is for the domain whose spins are reversed by the shortest step along [011] and kept by that along [110].", "In meV per magnetic atom, the energy along a less that along c is made of −0.070 from spin–orbit coupling in second variation with smearing, −0.002 from removing the smearing and −0.111 from the dipolar fields between the atoms (without a sample's shape). Half the change in each element's spin–orbit energy is Mn +0.008, Fe −0.077, Ga −0.001. That splits what two elements cause together equally between them, and would add up to the first part if second order were exact.", "Orbital moments are means over a site's atoms, projected on orthogonalised (Löwdin) atomic orbitals, in second variation, and positive where parallel to the atom's spin.", "The dipolar part is summed over the spin density of the run without spin–orbit coupling. It leaves out each atom's field on itself, taking an atom to be all the points that lie nearest to it. With touching spheres as the atoms, it would be −0.109 meV per magnetic atom, in place of −0.111.", "In its projected form, r²SCAN sees the spin density only along the direction that is being tested, so a tilt of the spins away from that direction has no exchange field. Symmetry lets the spins cant when they lie along some of these directions. The projected form leaves out the energy of that canting, which can exceed the whole anisotropy, and reverse its sign.", "The finest k-mesh has 4,536 points. The directions' energies are summed on it by tetrahedra, which have no smearing but converge more slowly with the k-mesh. The density, the spin and orbital moments and the elements' shares have a Gaussian smearing of 0.1 eV. The PAW data and the cutoff, of 561 eV, are the defaults of the DFT code.", "The remaining notes are on the crystal's structure and ground state.", "In its magnetic order, a distortion strains the crystal by up to 1.0% and shifts atoms by up to 0.01 Å, which is averaged out in the structure that is given."]}, "run_times": {"this_property": ["r²SCAN single point (8 atoms, 567 k-points, spin-polarised): 19 s on 4 vCPUs (Intel Xeon).", "NumPy and SciPy, dipolar sum over the spin density: 3 s on 4 vCPUs (Intel Xeon).", "r²SCAN single point with force-theorem magnetic anisotropy, continued from the converged state (8 atoms, 567 k-points, 4,536-point k-mesh for the non-self-consistent bands, spin-polarised): 4.9 min on 4 vCPUs (Intel Xeon).", "Together these used 21 vCPU-minutes."]}}